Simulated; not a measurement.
{"formula": "Ni8RhIr2", "space_group": "C2/m", "property": "magnetic ground state among collinear orders", "method": {"name": "r²SCAN", "program": "dft", "known_error": "On metals of V to Ni other than oxides and halides in our tests, it told rightly whether a magnet has a net moment or is an antiferromagnet in 82 of 96, made strong magnets' net moments 14% too large on average, and gave moments to 13 of 22 that have no magnetic order. Its competing phases and elements may have used any of our builds. Put on one zero, their energies agreed within 0.13 meV per atom in nine of ten, but about one magnetic run in fifty ended in another state."}, "notes": ["The moments are spins alone, and a site's is that within a sphere whose radius is about 0.4 of its atom's shortest bond.", "A label such as Ni1 counts that element's sites, in the structure's order.", "The values with spin–orbit coupling rest on a further run, with no atom moved and the spins started along c. All the others leave it out.", "Moments that are too large can reverse the polarisation's sign, as they do in iron.", "In our tests r²SCAN made most magnetic metals' net moments too large, a few by over half. A weak moment can be several times too large, and even a large one may not be real.", "The magnetic orders were compared without spin–orbit coupling, which is strong on Rh, and can change which is lowest."], "caution": "Some of these results are doubtful; see the notes after them.", "values": {"magnetic_order": "ferromagnetic", "kind_of_order_is_decided_in_this_method": true, "net_moment_μB_per_formula_unit": 8.61, "magnetisation_T": 0.78, "site_moments_μB": {"Ni1": 0.88, "Ni2": 0.82, "Ni3": 0.87, "Ni4": 0.9, "Rh": 0.89, "Ir": 0.65}, "spin_polarisation_at_fermi_level_percent": -60, "with_spin_orbit": {"sizes_of_spin_moments_μB": {"Ni": 0.85, "Rh": 0.88, "Ir": 0.6}, "net_spin_moment_μB_per_formula_unit": 8.37}, "without_it_on_the_same_k_points": {"sizes_of_spin_moments_μB": {"Ni": 0.87, "Rh": 0.9, "Ir": 0.65}, "net_spin_moment_μB_per_formula_unit": 8.62}, "list_of_orders": [{"order": "parallel spins", "energy_meV_per_magnetic_atom": 0}, {"order": "no moments", "energy_meV_per_magnetic_atom": 59}]}, "structure": {"cell": {"a": 12.987, "b": 3.6, "c": 5.699, "beta": 105.22}, "sites": [["Ni", "4i", 0.0878, 0, 0.4536], ["Ni", "4i", 0.1817, 0, 0.9141], ["Ni", "4i", 0.3652, 0, 0.8187], ["Ni", "4i", 0.4543, 0, 0.2759], ["Rh", "2a", 0, 0, 0], ["Ir", "4i", 0.2752, 0, 0.3602]], "relaxed_in": "r²SCAN", "starting_structure": "a calculated one from the Alexandria database"}, "ground_state": {"method": "r²SCAN", "program": "dft", "energy_above_hull_meV_per_atom": 22}, "notes_on_the_results": {"notes": ["By their coarse meshes of k-points, the list's energies can be several meV off.", "The polarisation is averaged over about 0.1 eV, and is negative since it favours the minority spin.", "This is the lowest state found from 13 collinear starts. The list's distances and energies, per Ni or Rh or Ir atom, are from rougher runs with fewer k-points, on the structure relaxed from parallel spins. With the two compared states relaxed and with the full k-points, the best other state lies 53 meV per Ni or Rh or Ir atom higher."]}}